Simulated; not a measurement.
{"material": "amorphous Ni₄₄P₂₅Pt₁₆Au₁₅", "nominal_atomic_percent": {"Au": 15.0, "Ni": 44.0, "P": 25.0, "Pt": 16.0}, "how_its_cells_were_made": "The learned potential PET-MAD-S 1.6 cooled 6 melts of about 100 atoms (starting temperature 1600 to 1800 K) at 18 to 20 K/ps, with its pressure corrected to DFT's, to 45% of their starting temperature, and then to 300 K in a few ps. VASP, in r²SCAN at one k-point, without spin, then relaxed each glass's atoms and volume at 0 K. So fast a quench leaves more disorder than a real glass has, and the composition may really crystallise or unmix.", "cell": "Number 5 of 6. One cell's values scatter about the glass's.", "atoms_in_the_cell": {"Au": 15, "Ni": 44, "P": 25, "Pt": 16}, "structure": {"method": "A learned potential's quench, relaxed in r²SCAN by VASP.", "cubic_cell_side_angstrom": 11.019, "positions_angstrom": {"Au": [[9.6, 3.7, 10.16], [5.86, 3.34, 6.98], [6.76, 7.58, 4.1], [5.78, 8.17, 1.47], [3.29, 5.46, 1.83], [7.75, 4.86, 8.42], [6.94, 7.9, 6.97], [1.5, 0.19, 2.14], [4.95, 9.84, 8.07], [10.79, 4.97, 7.97], [7.25, 10.33, 0.52], [9.14, 7.13, 9.05], [8.96, 2.62, 7.19], [6.29, 8.0, 9.75], [5.12, 5.71, 8.2]], "Ni": [[6.13, 5.6, 5.67], [7.31, 5.86, 10.7], [10.06, 10.21, 0.59], [9.78, 0.61, 2.76], [7.18, 10.14, 3.29], [8.54, 8.07, 0.68], [9.89, 5.89, 0.48], [0.86, 2.5, 8.35], [3.59, 7.73, 9.0], [2.4, 5.49, 8.09], [1.16, 6.04, 5.95], [4.7, 0.86, 5.85], [3.29, 0.6, 9.37], [9.04, 8.68, 4.91], [1.92, 9.58, 8.39], [3.68, 3.99, 10.63], [1.34, 9.25, 0.15], [5.97, 5.63, 1.88], [0.68, 10.62, 5.9], [1.29, 6.65, 3.32], [8.72, 1.5, 0.51], [1.92, 1.45, 4.55], [9.47, 7.31, 2.85], [2.48, 1.0, 6.99], [1.0, 7.21, 9.27], [4.88, 3.42, 2.15], [4.88, 6.09, 10.75], [1.14, 6.7, 0.76], [1.15, 4.54, 10.28], [1.64, 4.01, 3.45], [7.61, 4.96, 3.61], [3.69, 10.0, 1.29], [7.84, 4.0, 1.12], [1.43, 2.88, 1.16], [3.32, 3.14, 8.24], [6.35, 1.9, 0.79], [1.05, 0.53, 10.29], [3.84, 0.51, 3.39], [3.34, 7.79, 0.45], [10.09, 3.18, 1.82], [2.09, 8.57, 5.26], [10.58, 9.52, 9.19], [6.67, 0.88, 7.57], [5.57, 2.44, 9.56]], "P": [[9.05, 9.44, 2.43], [5.37, 4.82, 3.8], [4.58, 1.39, 7.88], [1.89, 8.42, 2.09], [2.19, 7.56, 7.29], [2.91, 10.61, 5.27], [3.28, 9.59, 10.16], [2.5, 4.12, 6.34], [8.09, 6.11, 1.73], [5.86, 4.1, 0.08], [0.44, 4.88, 1.77], [5.43, 0.13, 1.87], [10.81, 1.21, 4.67], [10.71, 7.2, 4.72], [8.02, 2.29, 2.35], [8.92, 9.37, 7.01], [2.94, 2.45, 2.8], [0.62, 0.32, 8.03], [7.4, 1.14, 9.76], [6.66, 0.13, 5.36], [7.87, 4.29, 5.72], [10.56, 8.02, 10.83], [2.73, 6.05, 10.23], [2.15, 2.53, 10.08], [10.8, 1.33, 0.85]], "Pt": [[9.04, 6.18, 6.14], [8.94, 2.67, 4.39], [3.43, 5.68, 4.72], [3.76, 1.57, 0.71], [8.91, 0.17, 5.64], [6.22, 1.6, 3.61], [7.94, 10.0, 8.92], [10.91, 8.25, 6.87], [10.3, 5.03, 3.89], [9.74, 1.08, 9.18], [0.2, 9.22, 3.5], [0.48, 3.23, 5.78], [4.08, 3.09, 4.82], [4.29, 7.6, 6.36], [5.06, 9.59, 4.75], [3.72, 7.9, 3.26]]}}, "density": {"method": "The volume that VASP's r²SCAN gave after the learned potential's quench.", "known_error": "Against 31 measured amorphous metals it was 3% high on average, and its root-mean-square error in a change was 9%.", "g_per_cm3": 11.7}, "resistivity": {"method": "Calculated by the Kubo–Greenwood formula, in r²SCAN without spin, by our plane-wave PAW DFT code, at 500 eV on a shifted 3×3×3 mesh. The formula's delta function is broadened to a half-width of 0.1 eV at 1/e of its height. The conductivity is averaged over the axes. The structure is VASP's relaxed one, with no thermal motion, so the temperature enters only by the Fermi function. Spin–orbit coupling, localisation beyond the cell, and a real sample's impurities, voids and surfaces are left out.", "known_error": "It narrowly missed our bar on 93 measured amorphous metals with under 40% of Mn, Fe and Co. It was about 10% low on average, and the root-mean-square error of the logarithm was 26% (32% among films), against 53% for one constant. By a split made afterwards, the 71 that are based on transition metals give 21% against 28%, with 83% of clearly different pairs in the right order, where our bar is 85%. All ten that measure over 300 µΩ cm came out at 0.4 to 0.7 of that. Only one of the 93 held nitrogen, and none was a boride or phosphide of an early transition metal.", "at_300_k_microohm_cm": 156.0, "at_other_broadenings_microohm_cm": {"0.05 eV": 150.0, "0.2 eV": 157.0, "0.4 eV": 156.0}, "notes_on_the_results": {"cautions": ["Among the checked alloys that were calculated at 100 to 200 µΩ cm, one constant did as well as this method (22%), so a small difference from another such alloy may not be real."]}}, "density_of_states": {"method": "Our sums over the same levels, in r²SCAN without spin, by our plane-wave PAW DFT code, each broadened by exp(−x²/s²) with s = 0.15 eV, and counting both spins.", "known_error": "It wasn't checked against measurements. A measured Sommerfeld coefficient is larger than the bare one, by the electrons' coupling to vibrations and spins.", "at_the_fermi_level_per_ev_and_atom": 0.44}, "run_times": ["r²SCAN ground state and Kubo–Greenwood sums in our DFT code (100 atoms): 236 s on 16 vCPUs (AMD EPYC)."]}